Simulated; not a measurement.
{"formula": "Ca5Ag6In", "space_group": "Immm", "property": "orbital make-up of the electronic states", "method": {"name": "r²SCAN, with Löwdin's projections of the states", "program": "our DFT code", "known_error": "In our tests on 61 crystals, our DFT code and VASP agreed within 0.05 eV on a centre and 1 point on a share nine times in ten, but another choice of orbitals often changes a share by 10 to 60% of itself, and typically moves a centre by 0.1 eV, or by 0.3 for an early metal's d and 0.7 for a metal's p."}, "notes": ["Our DFT code projects the states on free atoms' orbitals, made orthogonal by Löwdin's method, and our own script averages over energy, so counts and shares are approximate.", "A shell's centre is the mean energy of the middle 80% of its filled states, over all its element's atoms, and its marks are the means around their 10% and 90% points. Its count includes its share of the bonds, so a formally empty shell has one too.", "Energies are from the Fermi level, and states are counted down to −12 eV, or −17 for In 5s and In 5p. A shell may have gaps between its marks, so its centre is a mean and needn't be a level. Weight in a distant band can pull a mark far out, and the centre too.", "Densities of states are of both spins, and are converged to about 5%, except beside narrow peaks and in dips. Those at the Fermi level are averaged over about 0.1 eV, so beside a steep edge they take in its tail.", "The empty d shell of Ca is projected on for the shares, and not for the counts.", "The d shell of Ca is wide enough to take in part of the neighbours' states, so its weight at the Fermi level can be too high.", "These states are calculated without spin–orbit coupling, which would split In 5p."], "caution": "Some of these results are doubtful; see the notes after them.", "structure": {"cell": {"a": 5.124, "b": 7.34, "c": 15.281}, "sites": [["Ca", "2a", 0, 0, 0], ["Ca", "4i", 0, 0, 0.335], ["Ca", "4j", 0.5, 0, 0.1688], ["Ag", "4h", 0, 0.2428, 0.5], ["Ag", "8l", 0, 0.258, 0.1593], ["In", "2d", 0.5, 0, 0.5]], "relaxed_in": "r²SCAN", "starting_structure": "a calculated one from the Alexandria database"}, "values": {"filled_shells": {"Ag 4d": {"electrons_per_atom": 9.9, "centre_eV": -5.08, "lower_mark_eV": -5.4, "upper_mark_eV": -4.7}, "In 5s": {"electrons_per_atom": 1.6, "centre_eV": -5.31, "lower_mark_eV": -7.2, "upper_mark_eV": -1.3}, "In 5p": {"electrons_per_atom": 3.0, "centre_eV": -2.33, "lower_mark_eV": -5.3, "upper_mark_eV": -0.3}}, "states_at_the_fermi_level_per_eV_per_atom": 0.52, "mean_states_per_eV_per_atom_in_ranges_from_the_fermi_level": {"−1.5 to 0 eV": 0.36, "−0.3 to 0 eV": 0.43, "0 to 0.3 eV": 0.59, "0 to 1.5 eV": 0.54}, "shares_at_the_fermi_level_percent": {"Ca 3d": 46, "In 5p": 11, "Ag 4d": 3, "In 5s": 1, "the rest": 40}, "states_at_the_fermi_level_per_eV_per_atom_of_its_element": {"Ca 3d": 0.58, "Ag 4d": 0.027, "In 5s": 0.072, "In 5p": 0.66}}, "ground_state": {"method": "r²SCAN", "program": "our DFT code", "energy_above_hull_meV_per_atom": 80, "magnetic_order": "none"}, "notes_on_the_results": {"notes": ["Within 1.5 eV of the Fermi level the density of states, per eV and atom and averaged over about 0.1 eV, is highest (0.62) at +0.50 eV. Within 1.5 eV of the Fermi level it is lowest (0.26) at −1.05 eV.", "The rest of the states lies in shells that aren't named, such as most elements' outer s, or in no orbital, as between the atoms. At the Fermi level it is so large that the named shells are a poor description. Most metals' empty p shells aren't projected on, so their neighbours' counts and shares take in part of that weight.", "The remaining notes are on the crystal's structure and ground state.", "The crystal's relaxation began in space group C2/m with 12 atoms in the primitive cell, and ended within 0.03 Å of the higher symmetry of space group Immm."]}, "run_times": {"this_property": ["Our DFT code, r²SCAN single point with density of states, 2 runs (12 atoms, 7×7×7 k-mesh, 14×14×14 k-mesh for the density of states): 85 s to 2.0 min each on 16 vCPUs (AMD EPYC).", "Of these, the runs added for the analysis of the shells (methods run: r²SCAN) used 33 vCPU-minutes.", "Of these, the runs added for the analysis of the Fermi level (methods run: r²SCAN) used 23 vCPU-minutes.", "A calculation may also rest on runs that weren't added for it."]}}